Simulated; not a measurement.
{"material": "amorphous Zn₆₅W₂₀Ga₁₅ oxide", "nominal_atomic_percent": {"Ga": 6.06, "O": 59.6, "W": 8.08, "Zn": 26.26}, "how_its_cells_were_made": "The learned potential PET-MAD-S 1.6 cooled 6 melts of about 99 atoms (starting temperature 3200 to 4000 K) at 71 to 89 K/ps, with its pressure corrected to DFT's, to 45% of their starting temperature, and then to 300 K in a few ps. VASP, in r²SCAN+rVV10 without spin, then relaxed each glass's atoms and volume at 0 K. Springs kept the hot anions from pairing. So fast a quench leaves more disorder than a real glass has, and the composition may really crystallise or unmix.", "cells": 6, "density": {"method": "The volume that VASP's r²SCAN+rVV10 gave after the learned potential's quench.", "known_error": "It was 4% from the measured density (root mean square) in 45 oxide glasses and dense films.", "g_per_cm3": 5.81}, "thermal_conductivity": {"method": "Calculated by the harmonic theory of Allen and Feldman, in r²SCAN+rVV10 without spin, by our plane-wave PAW DFT code. That relaxed each cell's atoms again at its volume, to 0.003 eV/Å, and found its force constants by perturbation theory, at 500 eV and Γ. They were interpolated to 4×4×4 wavevectors, with the long-ranged forces of the Born charges. A mode's diffusivity sums its couplings to the others by the heat flux, and we gave that sum's delta function a Gaussian's standard deviation of 0.94 to 0.98 meV, which is four spacings of the lower half of the modes. The modes have Bose–Einstein statistics, and the structure is frozen at every temperature. Anharmonicity, the long free paths of sound waves, any electrons' heat and a film's interfaces are left out.", "known_error": "It usually reads low, and it failed its check on films. For about 55 bulk oxide glasses at room temperature, it gave a median 0.8 of the measured value, and 0.65 to 1.1 for eight in ten. About a quarter of those were measured as diffusivities, which we multiplied by our own heat capacities. For 19 oxide and nitride films the median was 0.8 too, but that range was 0.5 to 1.6, and it predicted the changes between one laboratory's films no better than assuming none. In–Zn and In–Ga–Zn oxides read 0.45 to 0.75, and no oxide of Hf or Zr could be checked. Other temperatures are nearly unchecked, and the cold values can be much lower still, as Si₃N₄'s was at 100 K.", "numerical_tests": "In tests on three to fourteen oxide cells each, other k-points, a higher cutoff or HSE06 moved the value at 300 K by under 2%. Twice the atoms moved Al₂O₃'s by 2%, and SiO₂'s by −1 ± 8%. VASP's force constants, with our own sum, agreed within 3% in two cells.", "cautions": ["Some of these results are doubtful; see the notes after them."], "at_300_k_w_per_m_k": 0.615, "its_standard_error_over_the_cells": 0.02, "by_cell_at_300_k_w_per_m_k": {"1": 0.608, "2": 0.632, "3": 0.557, "4": 0.572, "5": 0.683, "6": 0.641}, "thermal_diffusivity_at_300_k_mm2_per_s": 0.253, "by_temperature_w_per_m_k": {"100 K": 0.384, "150 K": 0.482, "200 K": 0.545, "250 K": 0.586, "300 K": 0.615, "400 K": 0.652, "500 K": 0.672, "600 K": 0.684}, "notes_on_the_results": {"cautions": ["In cells 1 and 4, some interpolated modes away from Γ are imaginary, and are left out."]}}, "minimum_thermal_conductivity": {"method": "Cahill and Pohl's formula, for comparison, with the speeds of sound from Voigt's averages of VASP's r²SCAN+rVV10 elastic constants. For those a learned potential proposed how the ions follow a strain.", "known_error": "For about 75 oxides and nitrides, the value at 300 K was a median 1.0 times the measured one, and 0.7 to 1.6 for eight in ten. Such cells' Young's moduli average about a fifth under the measured ones, so the speeds are probably a tenth low.", "longitudinal_and_transverse_speeds_km_per_s": [4.09, 2.13], "at_300_k_w_per_m_k": 0.78, "at_high_temperature_w_per_m_k": 0.84}, "thermodynamics": {"method": "Our harmonic sums over the same r²SCAN+rVV10 modes of our DFT code, at constant volume.", "known_error": "They weren't checked against measurements. They leave out anharmonicity, expansion, the glass transition and the configurational entropy.", "heat_capacity_j_per_g_k": {"100 K": 0.205, "150 K": 0.284, "200 K": 0.342, "250 K": 0.386, "300 K": 0.419, "400 K": 0.462, "500 K": 0.487, "600 K": 0.503}, "vibrational_entropy_at_300_k_j_per_k_and_mole_of_atoms": 22.9, "zero_point_energy_mev_per_atom": 65.0}, "vibrations": {"method": "Our sums over the same harmonic r²SCAN+rVV10 modes and Allen–Feldman diffusivities of our DFT code, with the cells pooled. A participation ratio is 1 where all atoms share a mode's energy equally.", "known_error": "They weren't checked against measurements. In four cells of various glasses, VASP's wavenumbers agreed within about 5 cm⁻¹ (root mean square). So small a cell describes the lowest band poorly, and overstates a localised mode's participation ratio.", "columns": ["per cent of the modes", "their mean diffusivity in mm²/s", "per cent of the conductivity at 300 K", "their mean participation ratio at Γ", "per cent of the infrared intensity at Γ, by the Born charges of every cell"], "by_wavenumber_per_cm": {"0 to 100": [14.3, 0.409, 29.7, 0.29, 1.4], "100 to 200": [22.2, 0.311, 34.0, 0.37, 5.8], "200 to 300": [15.2, 0.231, 16.1, 0.38, 9.2], "300 to 400": [12.8, 0.161, 8.5, 0.26, 13.5], "400 to 500": [9.4, 0.138, 4.7, 0.17, 14.6], "500 to 600": [8.0, 0.133, 3.2, 0.12, 15.8], "600 to 700": [6.4, 0.114, 1.8, 0.09, 12.2], "700 to 800": [5.1, 0.124, 1.2, 0.09, 13.7], "800 to 900": [3.8, 0.12, 0.7, 0.07, 9.8], "900 to 1000": [2.8, 0.042, 0.1, 0.04, 3.8], "1000 to 1100": [0.2, 0.007, 0.0, 0.02, 0.2]}}, "dielectric_response": {"method": "Perturbation theory in r²SCAN+rVV10 by our DFT code, on a shifted 2×2×2 mesh, with the ions' part from the harmonic modes at Γ. One soft mode can dominate that part in a cell, so these are medians over every cell.", "known_error": "These weren't themselves checked against measurements. In 356 oxide cells both constants were a median 2% above those of a method in VASP, whose static constant erred by about 25% against measured oxides. That one was 1.6 to 1.8 times too high for five of nine films with much La or Zr, and only 0.4 to 0.6 of the four highest measured constants, those of Nb₂O₅, SrTa₂O₆, LaLuO₃ and a bismuth borate.", "electronic_dielectric_constant": 3.83, "static_dielectric_constant": 13.6, "mean_born_charges_e": {"Ga": 2.94, "O": -1.94, "W": 4.96, "Zn": 2.2}}, "run_times": ["r²SCAN+rVV10 relaxation, perturbation theory with a field and Allen–Feldman sums in our DFT code, 6 runs (99 atoms): 611 to 844 s each on 16 vCPUs (AMD EPYC)."]}